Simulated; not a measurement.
{"formula": "K3CaHP2O8", "space_group": "C2/m", "property": "phonon spectrum", "method": {"name": "harmonic phonons by finite displacements in r²SCAN", "program": "Our DFT code for the forces and phonopy 4.13 for the interpolation, with our own scripts for the force constants and sums", "known_error": "In our tests of r²SCAN, 11 of 136 crystals with a measured structure had an imaginary mode, and in 7 crystals whose lowest mode was at 20i to 73i cm⁻¹, VASP's lay within 9 cm⁻¹ of it."}, "notes": ["The force constants are from frozen waves at 6 distinct wavevectors, on a superlattice that is at least 11 Å across.", "The LO–TO splitting is from Born charges and ε∞ found by perturbation theory in our DFT code with r²SCAN.", "The optical frequencies at Γ are without the shift of the longitudinal modes.", "The zone's boundary is listed only where a wave doubles the cell.", "The dispersion's lines are in the reciprocal axes of the conventional cell, and run from Γ up to the wave that doubles the primitive cell. A point with * is interpolated, which is least sure for the lowest branches, and can make a real mode imaginary. At ζ = 0 the longitudinal modes have their shift for that direction.", "A negative frequency is an imaginary one.", "Wavevectors q are in the reciprocal axes of the conventional cell.", "The remaining notes are on the crystal's structure and ground state.", "The gap in r²SCAN is typically 20 to 30% too narrow, by our tests."], "caution": "Some of these results are doubtful; see the notes after them.", "structure": {"cell": {"a": 9.881, "b": 5.725, "c": 7.398, "beta": 94.57}, "sites": [["K", "2a", 0, 0, 0], ["K", "4i", 0.331, 0, 0.3125], ["Ca", "2c", 0, 0, 0.5], ["H", "2b", 0, 0.5, 0], ["P", "4i", 0.3396, 0, 0.7529], ["O", "4i", 0.1847, 0, 0.7204], ["O", "4i", 0.3789, 0, 0.9627], ["O", "8j", 0.099, 0.2801, 0.3281]], "relaxed_in": "r²SCAN", "starting_structure": "a calculated one from the Materials Project"}, "values": {"has_imaginary_modes": true, "most_imaginary_frequency_cm-1": -576, "most_imaginary_at": "Γ", "highest_frequency_cm-1": 1535, "optical_frequencies_at_gamma_cm-1": [-576, 72, 82, 94, 97, 111, 114, 121, 132, 139, 140, 153, 160, 163, 166, 169, 172, 201, 242, 253, 293, 334, 387, 399, 400, 489, 547, 558, 560, 565, 604, 674, 934, 960, 1030, 1034, 1054, 1057, 1060, 1131, 1253, 1530], "highest_longitudinal_frequency_at_gamma_cm-1": 1535, "frequencies_at_zone_boundary_cm-1": {"q = (1/2, 1/2, 1/2)": [-507, 71, 74, 101, 105, 106, 118, 119, 121, 127, 134, 139, 146, 152, 159, 160, 173, 175, 186, 188, 192, 242, 248, 289, 333, 396, 397, 427, 480, 550, 552, 568, 569, 616, 669, 935, 958, 1033, 1044, 1050, 1072, 1124, 1156, 1260, 1531], "q = (1/2, 1/2, 0)": [-483, 67, 84, 87, 103, 105, 112, 116, 119, 124, 133, 138, 144, 156, 162, 166, 171, 177, 180, 189, 204, 222, 246, 279, 345, 391, 401, 403, 494, 546, 556, 568, 573, 615, 672, 932, 959, 1032, 1045, 1046, 1073, 1129, 1160, 1262, 1530], "q = (1, 0, 1/2)": [-458, 80, 83, 92, 101, 111, 115, 117, 119, 130, 135, 139, 151, 161, 164, 168, 176, 177, 183, 187, 202, 216, 252, 272, 348, 381, 396, 423, 490, 547, 558, 564, 566, 641, 669, 933, 960, 1026, 1032, 1038, 1090, 1127, 1198, 1253, 1533], "q = (1, 0, 0)": [-377, 44, 82, 86, 97, 102, 106, 112, 115, 116, 125, 140, 148, 156, 159, 160, 178, 180, 183, 188, 192, 240, 253, 345, 351, 387, 391, 402, 500, 551, 556, 560, 565, 645, 668, 932, 959, 1026, 1036, 1038, 1071, 1152, 1203, 1253, 1530], "q = (0, 0, 1/2)": [-288, 45, 63, 73, 73, 82, 110, 110, 116, 121, 125, 136, 140, 149, 151, 153, 162, 165, 167, 171, 226, 255, 317, 339, 354, 390, 396, 422, 485, 549, 556, 562, 565, 622, 676, 939, 959, 1030, 1034, 1054, 1057, 1063, 1142, 1253, 1535]}, "dispersion_cm-1": {"(ζ, 0, 0)": {"ζ = 0": [-287, 0, 0, 0, 72, 94, 97, 97, 111, 117, 121, 132, 139, 143, 153, 163, 166, 169, 169, 186, 201, 253, 281, 334, 387, 396, 400, 411, 489, 551, 558, 560, 565, 669, 674, 934, 960, 1030, 1034, 1054, 1060, 1118, 1214, 1253, 1530], "ζ = 1/2*": [-328, 58, 61, 79, 90, 95, 106, 110, 112, 117, 119, 134, 148, 155, 158, 165, 166, 170, 170, 176, 197, 245, 254, 338, 383, 387, 396, 404, 497, 552, 555, 560, 565, 654, 670, 933, 959, 1027, 1038, 1043, 1066, 1135, 1211, 1253, 1530], "ζ = 1": [-377, 44, 82, 86, 97, 102, 106, 112, 115, 116, 125, 140, 148, 156, 159, 160, 178, 180, 183, 188, 192, 240, 253, 345, 351, 387, 391, 402, 500, 551, 556, 560, 565, 645, 668, 932, 959, 1026, 1036, 1038, 1071, 1152, 1203, 1253, 1530]}, "(0, ζ, 0)": {"ζ = 0": [-576, 0, 0, 0, 72, 82, 97, 97, 113, 114, 121, 132, 139, 140, 154, 160, 166, 169, 172, 186, 201, 242, 293, 318, 334, 391, 399, 400, 489, 547, 560, 565, 566, 604, 674, 934, 960, 1030, 1054, 1057, 1060, 1118, 1131, 1261, 1530], "ζ = 1/2*": [-504, 62, 79, 88, 98, 102, 114, 115, 124, 126, 133, 139, 149, 155, 156, 160, 170, 171, 183, 183, 188, 249, 256, 276, 339, 397, 398, 400, 494, 546, 557, 570, 572, 615, 673, 931, 958, 1033, 1047, 1059, 1062, 1128, 1156, 1262, 1530], "ζ = 1": [-377, 44, 82, 86, 97, 102, 106, 112, 115, 116, 125, 140, 148, 156, 159, 160, 178, 180, 183, 188, 192, 240, 253, 345, 351, 387, 391, 402, 500, 551, 556, 560, 565, 645, 668, 932, 959, 1026, 1036, 1038, 1071, 1152, 1203, 1253, 1530]}, "(0, 0, ζ)": {"ζ = 0": [-268, 0, 0, 0, 72, 84, 94, 97, 111, 118, 121, 132, 139, 153, 160, 163, 163, 166, 169, 201, 237, 253, 271, 334, 371, 387, 400, 433, 489, 548, 558, 560, 565, 617, 674, 936, 960, 1030, 1034, 1054, 1060, 1060, 1142, 1253, 1535], "ζ = 1/4*": [-278, 29, 43, 67, 72, 77, 89, 107, 110, 119, 123, 137, 138, 153, 155, 162, 163, 166, 170, 182, 232, 254, 291, 336, 367, 388, 399, 426, 487, 548, 557, 562, 565, 619, 675, 937, 959, 1030, 1034, 1054, 1058, 1062, 1142, 1253, 1535], "ζ = 1/2": [-288, 45, 63, 73, 73, 82, 110, 110, 116, 121, 125, 136, 140, 149, 151, 153, 162, 165, 167, 171, 226, 255, 317, 339, 354, 390, 396, 422, 485, 549, 556, 562, 565, 622, 676, 939, 959, 1030, 1034, 1054, 1057, 1063, 1142, 1253, 1535]}}, "density_of_states": {"bin_width_cm-1": 100, "percent_of_modes": [9, 35, 7, 7, 5, 9, 4, 0, 0, 4, 9, 4, 2, 0, 0, 2], "percent_imaginary": 2.2}, "mean_frequency_cm-1": null, "zero_point_energy_meV_per_atom": null, "vibrational_entropy_J_per_K_mol_atoms": null, "isochoric_heat_capacity_J_per_K_mol_atoms": null}, "ground_state": {"method": "r²SCAN", "program": "our DFT code", "energy_above_hull_meV_per_atom": 0, "magnetic_order": "none"}, "notes_on_the_results": {"notes": ["There are imaginary modes at 6 of the 6 wavevectors that were calculated. The lowest calculated mode is 576i cm⁻¹ at Γ. It has 69% of its kinetic energy on H, 17% on P and 12% on O. H moves furthest. So the crystal would distort at 0 K, unless zero-point motion prevents it. Heat can make such a structure stable, which harmonic phonons can't show.", "The sums over the modes don't count as values, since they need every mode to be real. With every imaginary mode, which is 2.2% of all, taken as a real one of the same size, the sums over the zone give a mean frequency of 459 cm⁻¹, a zero-point energy of 85.4 meV per atom, and at 298 K an entropy of 20.6 and a heat capacity of 17.1 J/(K·mol of atoms). The lowest gap in the spectrum runs from 512 to 543 cm⁻¹."]}, "run_times": {"this_property": ["Our DFT code, r²SCAN single point, 35 runs (15 atoms, 4×4×4 k-mesh): 13 to 23 s each on 4 vCPUs, summing to 11 min.", "Our DFT code, r²SCAN single point, 95 runs (30 atoms, 32 k-points): 6 to 17 s each on 16 vCPUs (AMD EPYC), summing to 17 min.", "Our DFT code, r²SCAN DFPT permittivity and Born charges with their ground state (15 atoms, 48 k-points, further k-points of its own for the field's response): 10 s on 16 vCPUs (AMD EPYC).", "phonopy, phonon spectrum and thermal properties from given force constants (15 atoms): 6 s on 4 vCPUs (AMD EPYC).", "phonopy, phonon density of states from given force constants (15 atoms): 4 s on 4 vCPUs (AMD EPYC).", "phonopy, phonon dispersion from given force constants (15 atoms): 3 s on 4 vCPUs (AMD EPYC).", "Together these used 5.4 vCPU-hours."]}}